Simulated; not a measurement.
{"formula": "KAgHoCl5", "space_group": "C2/c", "property": "effective masses", "method": {"name": "r²SCAN+rVV10 without spin–orbit coupling or phonons, as the bare bands' conductivity masses, averaged over each edge's carriers at 300 K", "program": "Our DFT code and BoltzTraP2 26.3.1"}, "notes": ["A carrier's mass is the harmonic mean over directions.", "The distance to the next band is the least at one k-point, among the states within 0.1 eV of the edge.", "A density-of-states mass gives the effective density of states at 300 K, and can lie under the conductivity mass where a band isn't parabolic.", "Real 4f levels, which are left out, can lie within the gap, and then take the place of a band edge.", "The remaining notes are on the crystal's structure and ground state.", "Ho is calculated as trivalent, with its 4f electrons held in the core, so their moment and levels are left out. Its PAW file is pslibrary's, regenerated with an added f projector that was set by agreement with VASP.", "r²SCAN+rVV10 puts Cu's and Ag's filled d levels too high, so such a compound's gap is typically 1 to 2 eV too narrow, and can close."], "caution": "Some of these results are doubtful; see the notes after them.", "structure": {"cell": {"a": 8.257, "b": 11.985, "c": 9.529, "beta": 106.62}, "sites": [["K", "4e", 0, 0.3638, 0.25], ["Ag", "4e", 0, 0.667, 0.25], ["Ho", "4a", 0, 0, 0], ["Cl", "4e", 0, 0.0945, 0.25], ["Cl", "8f", 0.1278, 0.1883, 0.6125], ["Cl", "8f", 0.1893, 0.4338, 0.9727]], "relaxed_in": "r²SCAN+rVV10", "starting_structure": "a calculated one from the Alexandria database"}, "values": {"electron_mass_mₑ": 0.58, "electron_masses_by_direction_mₑ": {"along [101]": 0.46, "along b": 0.53, "at 9° from [10−1]": 0.89}, "electron_density_of_states_mass_mₑ": 0.57, "effective_density_of_conduction_states_at_300_K_per_cm3": 1.1e+19, "conduction_bottom_at": "Γ", "distance_to_the_next_conduction_band_eV": 0.36, "hole_mass_mₑ": 6.0, "hole_masses_by_direction_mₑ": {"along b": 4.9, "at 5° from a": 6.1, "at 5° from the normal to the ab plane": 7.7}, "hole_density_of_states_mass_mₑ": 4.5, "effective_density_of_valence_states_at_300_K_per_cm3": 2.4e+20, "valence_top_at": "Γ", "distance_to_the_next_valence_band_eV": 0.02}, "ground_state": {"method": "r²SCAN+rVV10", "program": "our DFT code", "energy_above_hull_meV_per_atom": 56, "magnetic_order_without_4f_moments": "none"}, "notes_on_the_results": {"on_the_method": {"known_error": "We have no test on bands as narrow as its holes', whose masses depend strongly on the functional, and whose real carriers often hop as small polarons."}}, "run_times": {"this_property": ["Our DFT code, r²SCAN+rVV10 single point with band energies, 5 runs (16 atoms, 24 k-points): from 19 s (bands at 39 k-points) to 46 s (bands at 184 k-points) on 16 vCPUs (Intel Xeon), summing to 3.1 min.", "BoltzTraP2, band interpolation and Boltzmann transport (16 atoms, 7 bands, 375 irreducible k-points): 5 s on 4 vCPUs (AMD EPYC).", "Together these used 50 vCPU-minutes."]}}